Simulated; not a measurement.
{"formula": "AgCr2S4", "space_group": "P2/m", "property": "relaxed structure and formation energy", "method": {"name": "r²SCAN", "program": "dft", "known_error": "On magnetic metals in our tests, it missed measured formation enthalpies by 0.08 eV per atom and volumes by 2% on average. Its competing phases and elements may have used any of our builds. Put on one zero, their energies agreed within 0.13 meV per atom in nine of ten, but about one magnetic run in fifty ended in another state."}, "notes": ["A learned potential took the relaxation's first steps, and DFT finished it. No distortion of lower symmetry was looked for, except any that an order of spins or orbitals brings, so the crystal may be unstable against one.", "The hull is built from a list of measured and predicted phases of these elements, in the same method. Most of those were relaxed by a learned potential and then loosely by DFT, which in a few left the potential's cell as it was.", "In our tests the cohesive energies of 22 transition metals missed by 0.4 eV per atom on average, and a compound carries its elements' errors in proportion.", "The states at the Fermi level are averaged over about 0.1 eV.", "A label such as Cr1 counts that element's sites, in the structure's order.", "The formation energy is relative to fcc Ag, antiferromagnetic bcc Cr and orthorhombic S₈.", "The relaxed crystal is itself among the listed phases, one from the Materials Project.", "Without a U, r²SCAN can turn an insulating sulfide or selenide with moments into a metal, as r²SCAN did GaV₄S₈ in our tests, though most such metals had no gap in HSE06 either.", "r²SCAN can give a metal moments that are too large, or that the real one lacks, and can choose the wrong order."], "values": {"formation_energy_eV_per_atom": -0.738, "energy_above_hull_meV_per_atom": 60, "cohesive_energy_eV_per_atom": 3.83, "band_gap_eV": 0.0, "states_at_fermi_level_per_eV_per_atom": 0.52, "unenhanced_sommerfeld_coefficient_mJ_per_K2_per_mol_of_atoms": 1.22, "density_g_per_cm3": 4.35, "volume_Å3_per_atom": 18.56, "magnetic_order": "ferromagnetic", "kind_of_order_is_decided_in_this_method": true, "net_moment_μB_per_formula_unit": 5.14, "dimensions_of_bonding": 3, "is_polar": false, "nearest_neighbours_Å": {"Cr–S": 2.38, "Ag–S": 2.57}, "neighbours": {"Ag": "6 S (2 at 2.57 and 4 at 2.77 Å) [AgS₆ octahedron, angles 78 to 102°]", "Cr1": "6 S (2 at 2.40 and 4 at 2.41 Å) [CrS₆ octahedron]", "Cr2": "6 S (4 at 2.38 and 2 at 2.40 Å) [CrS₆ octahedron, angles 86 to 94°]", "S1": "3 Cr (2 at 2.38 and 1 at 2.40 Å) and 1 Ag at 2.57 Å", "S2": "3 Cr (1 at 2.40 and 2 at 2.41 Å) and 2 Ag at 2.77 Å"}, "shortest_distances_of_other_pairs_Å": {"Ag–Cr": 3.15, "Cr–Cr": 3.44, "Ag–Ag": 3.48}, "lowest_mixture_of_other_formulas": [{"formula": "AgCrS2", "space_group": "R-3m", "share_of_atoms": 0.571, "formation_energy_eV_per_atom": -0.744, "structure_is_by_analogy": true}, {"formula": "Cr2S3", "space_group": "R-3", "share_of_atoms": 0.357, "formation_energy_eV_per_atom": -1.044, "structure_is_from": "the Materials Project"}, {"formula": "S", "share_of_atoms": 0.071}], "energy_above_that_mixture_meV_per_atom": 60}, "structure": {"cell": {"a": 5.944, "b": 3.475, "c": 6.305, "beta": 93.87}, "sites": [["Ag", "1a", 0, 0, 0], ["Cr", "1c", 0, 0, 0.5], ["Cr", "1h", 0.5, 0.5, 0.5], ["S", "2m", 0.323, 0, 0.2915], ["S", "2n", 0.1811, 0.5, 0.7144]], "relaxed_in": "r²SCAN", "before_relaxation": {"source": "a calculated one from the Materials Project", "space_group": "P2/m", "cell": {"a": 5.948, "b": 3.47, "c": 6.383, "beta": 91.85}, "sites": [["Ag", "1a", 0, 0, 0], ["Cr", "1c", 0, 0, 0.5], ["Cr", "1h", 0.5, 0.5, 0.5], ["S", "2m", 0.3301, 0, 0.294], ["S", "2n", 0.1744, 0.5, 0.709]]}}, "notes_on_the_results": {"notes": ["Through its 6 S, Ag shares faces with 2 Cr, edges with 2 Ag, and corners with 12 Cr. Through its 6 S, Cr1 shares faces with 2 Ag, edges with 6 Cr, and corners with 4 Ag. Through its 6 S, Cr2 shares edges with 6 Cr, and corners with 8 Ag.", "Another structure of this formula, one from the Materials Project in space group Fd-3m, lies 55 meV per atom below the crystal. That structure has a formation energy of −0.793 eV per atom and 18.6 Å³ per atom, and is listed with 14 atoms in its primitive cell. On its own mesh of k-points, that structure's gap is zero in r²SCAN (a full calculation may find another magnetic order, and a gap that differs by about 1 eV).", "The AgCrS₂ in the mixture lies 14 meV per atom below a measured form, which is in space group R3m (COD 1534298)."]}, "run_times": {"relaxation_and_ground_state": ["The learned potential PET-OMat, first guess at the structure, which DFT may not use (7 atoms): 11 s on 4 vCPUs (AMD EPYC).", "r²SCAN single point, 2 runs (7 atoms): 8 s (72 k-points, spin-polarised) and 12 s (336 k-points, light settings) on 4 vCPUs (Intel Xeon).", "r²SCAN single point, 19 runs (spin-polarised): from 6 s (7 atoms, 360 k-points, light settings) to 42 s (14 atoms, 336 k-points) on 16 vCPUs, summing to 5.8 min.", "r²SCAN relaxation, 4 runs (spin-polarised): from 11 s (7 atoms, 300 k-points, 6 steps) to 67 s (14 atoms, 336 k-points, 4 steps) on 16 vCPUs, summing to 2.5 min.", "r²SCAN single point with band energies (7 atoms, 672 k-points, bands at 460 k-points, spin-polarised): 63 s on 16 vCPUs (Intel Xeon).", "Together these used 2.5 vCPU-hours."]}}